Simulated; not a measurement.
{"formula": "La3SbO7", "space_group": "Cmcm", "property": "Bader charges", "method": {"name": "r²SCAN, with Bader's analysis of the density", "program": "our DFT code", "known_error": "In our tests on over 100 crystals, our DFT code's and VASP's mean charges of an element differed by 0.01 e in the median, and by about 0.3 e at most, in perchlorates, where our DFT code's match a calculation with all the electrons."}, "notes": ["A Bader charge is not an oxidation state: in a salt it's usually smaller, and in an alloy it also counts how the atoms share the space.", "Our own script averages the atoms' charges, and gives any maximum of the density on a bond between two like atoms of a non-metal or metalloid to those atoms.", "The values leave out spin–orbit coupling.", "The remaining notes are on the crystal's structure and ground state.", "A crystal with this formula and space group has been made, but this one began from another, predicted structure, and needn't have the same arrangement of atoms.", "The gap in r²SCAN is typically 20 to 30% too narrow, by our tests."], "caution": "The crystal's structure or ground state is in some doubt; see the notes after the results.", "structure": {"cell": {"a": 7.762, "b": 11.089, "c": 7.835}, "sites": [["La", "4a", 0, 0, 0], ["La", "8g", 0.2357, 0.2648, 0.25], ["Sb", "4b", 0, 0.5, 0], ["O", "4c", 0, 0.1335, 0.25], ["O", "4c", 0, 0.4447, 0.25], ["O", "4c", 0, 0.8717, 0.25], ["O", "16h", 0.1873, 0.3791, 0.5266]], "relaxed_in": "r²SCAN", "starting_structure": "a calculated one from the Alexandria database"}, "values": {"mean_charges_e": {"La": 2.16, "Sb": 3.03, "O": -1.36}, "mean_basin_volumes_Å3": {"La": 18.6, "Sb": 9.4, "O": 14.8}}, "ground_state": {"method": "r²SCAN", "program": "our DFT code", "energy_above_hull_meV_per_atom": 5, "magnetic_order": "none"}, "notes_on_the_results": {"notes": ["The remaining notes are on the crystal's structure and ground state.", "The crystal lies 5 meV per atom above another structure of this formula, one from the Materials Project in space group Cmcm too but with its atoms arranged differently."]}, "run_times": {"this_property": ["Our DFT code, r²SCAN single point with Bader charges (22 atoms, 128 k-points): 43 s on 4 vCPUs (AMD EPYC)."]}}